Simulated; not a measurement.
{"formula": "CaYIO6", "space_group": "P-31c", "property": "effective masses", "method": {"name": "r²SCAN without spin–orbit coupling or phonons, as the bare bands' conductivity masses, averaged over each edge's carriers at 300 K", "program": "The DFT code and BoltzTraP2 26.3.1", "known_error": "We have no test on bands as narrow as its holes', whose masses depend strongly on the functional, and whose real carriers often hop as small polarons, while in our tests the electrons' masses of 12 semiconductors were 8% off HSE06's."}, "notes": ["A carrier's mass is the harmonic mean over directions.", "The distance to the next band is the least at one k-point, among the states within 0.1 eV of the edge.", "Coordinates of k are in the reciprocal axes of the conventional cell.", "The remaining notes are on the crystal's structure and ground state.", "The gap in r²SCAN is typically 20 to 30% too narrow, by our tests."], "values": {"electron_mass_mₑ": 0.8, "electron_masses_by_direction_mₑ": {"in the ab plane": 0.74, "along c": 0.93}, "electron_density_of_states_mass_mₑ": 0.75, "effective_density_of_conduction_states_at_300_K_per_cm3": 1.6e+19, "conduction_bottom_at": "Γ", "distance_to_the_next_conduction_band_eV": 0.38, "hole_mass_mₑ": 6.3, "hole_masses_by_direction_mₑ": {"in the ab plane": 10, "along c": 3.7}, "hole_density_of_states_mass_mₑ": 18, "effective_density_of_valence_states_at_300_K_per_cm3": 2e+21, "valence_top_at": "near k = (0.49, −0.25, 0.36)", "distance_to_the_next_valence_band_eV": 0.0}, "structure": {"cell": {"a": 5.562, "c": 9.432}, "sites": [["Ca", "2b", 0, 0, 0], ["Y", "2c", "1/3", "2/3", 0.25], ["I", "2d", "2/3", "1/3", 0.25], ["O", "12i", 0.0512, 0.3887, 0.6377]], "relaxed_in": "r²SCAN", "starting_structure": "a calculated one from the Alexandria database"}, "ground_state": {"method": "r²SCAN", "program": "dft", "energy_above_hull_meV_per_atom": 41, "magnetic_order": "none"}, "run_times": {"this_property": ["r²SCAN single point with band energies, 2 runs (18 atoms, 48 k-points): 9 s (bands at 1 k-point) and 22 s (bands at 40 k-points) on 4 vCPUs (Intel Xeon).", "r²SCAN single point with band energies, 4 runs (18 atoms, 48 k-points): from 8 s (bands at 152 k-points) to 24 s (bands at 320 k-points) on 16 vCPUs (Intel Xeon), summing to 72 s.", "BoltzTraP2, band interpolation and Boltzmann transport (18 atoms, 8 bands, 404 irreducible k-points): 6 s on 4 vCPUs (AMD EPYC).", "Together these used 22 vCPU-minutes."]}}